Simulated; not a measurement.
{"formula": "Hg2GeF8", "space_group": "C2/m", "property": "effective masses", "method": {"name": "r²SCAN without spin–orbit coupling or phonons, as the bare bands' conductivity masses, averaged over each edge's carriers at 300 K", "program": "The DFT code and BoltzTraP2 26.3.1", "known_error": "In our tests against HSE06 with spin–orbit coupling, r²SCAN's mean masses were 8% off for the electrons of 12 semiconductors and 13% off for the holes of nine, which were mostly too light."}, "notes": ["A carrier's mass is the harmonic mean over directions.", "The distance to the next band is the least at one k-point, among the states within 0.1 eV of the edge.", "Spin–orbit coupling on its heavy atoms can change the masses markedly.", "Values are capped at 50 mₑ. A heavier mass is only rough, and the interpolation's noise can make it far too light.", "Coordinates of k are in the reciprocal axes of the conventional cell.", "The remaining notes are on the crystal's structure and ground state.", "The gap of a halide in r²SCAN is typically 25 to 35% too narrow, by our tests.", "With spin–orbit coupling a gap in r²SCAN is usually too narrow, so it needn't be nearer the real one than the gap without."], "values": {"electron_mass_mₑ": 0.43, "electron_masses_by_direction_mₑ": {"at 4° from [10−1]": 0.39, "at 26° from the normal to the ab plane": 0.4, "along b": 0.52}, "electron_density_of_states_mass_mₑ": 0.43, "effective_density_of_conduction_states_at_300_K_per_cm3": 7e+18, "conduction_bottom_at": "Γ", "distance_to_the_next_conduction_band_eV": 2.77, "hole_mass_mₑ": 2.9, "hole_masses_by_direction_mₑ": {"along c": 0.96, "normal to the bc plane": "over 50", "along b": "over 50"}, "hole_density_of_states_mass_mₑ": 18, "effective_density_of_valence_states_at_300_K_per_cm3": 2e+21, "valence_top_at": "near k = (0.92, 0, −0.33)", "distance_to_the_next_valence_band_eV": 0.18}, "structure": {"cell": {"a": 9.287, "b": 7.39, "c": 4.561, "beta": 109.12}, "sites": [["Hg", "4i", 0.3384, 0, 0.6415], ["Ge", "2a", 0, 0, 0], ["F", "4i", 0.1172, 0, 0.7601], ["F", "4i", 0.4071, 0, 0.196], ["F", "8j", 0.1234, 0.1709, 0.2428]], "relaxed_in": "r²SCAN", "starting_structure": "a calculated one from the Alexandria database"}, "ground_state": {"method": "r²SCAN", "program": "dft", "energy_above_hull_meV_per_atom": 9, "magnetic_order": "none"}, "notes_on_the_results": {"notes": ["Holes, whose edge lies at a point near k = (0.92, 0, −0.33): 0.96 mₑ along c, 220 normal to the bc plane and 610 along b, with a harmonic mean of 2.86. Their density-of-states mass, with all bands and valleys, is 18.2 mₑ. At the edge's own wavevector, the next band lies 0.54 eV lower. Among the states within 0.1 eV of the edge, that vertical distance falls to about 0.18 eV."]}, "run_times": {"this_property": ["r²SCAN single point with band energies, 2 runs (11 atoms, 75 k-points): 7 s (bands at 1 k-point) and 18 s (bands at 114 k-points) on 4 vCPUs (Intel Xeon).", "r²SCAN single point with band energies, 4 runs (11 atoms, 75 k-points): from 11 s (bands at 261 k-points) to 32 s (bands at 320 k-points) on 16 vCPUs (Intel Xeon), summing to 70 s.", "BoltzTraP2, band interpolation and Boltzmann transport (11 atoms, 3 bands, 637 irreducible k-points): 8 s on 4 vCPUs (Intel Xeon).", "Together these used 21 vCPU-minutes."]}}